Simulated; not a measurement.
{"formula": "MgCdTi2O6", "space_group": "R3", "property": "electric field gradients and quadrupole couplings", "method": {"name": "r²SCAN", "program": "dft", "known_error": "In our tests on 74 crystals, 83 quadrupole couplings of various elements lay typically 10% from the measured ones, and within 25% four times in five, though small ones can be far off."}, "notes": ["The gradients are for atoms at rest. Vzz is the tensor's principal value of largest size. A coupling is the size of eQVzz/h, for the isotope's tabulated quadrupole moment Q (Stone, IAEA, INDC(NDS)-0833, 2021). A site's number counts its element's sites in the structure's order.", "The remaining notes are on the crystal's structure and ground state.", "In a wide-gap oxide of Ti, V, Nb, Ta, Mo or W, the gap in r²SCAN is typically 0 to 15% below the measured edge of absorption, by our tests."], "values": {"sites": {"Mg": {"Vzz_1e21_V_per_m2": -0.03, "asymmetry": 0.0, "isotope": "25Mg", "quadrupole_coupling_size_MHz": 0.147, "highest_NQR_line_MHz": 0.044}, "Cd": {"Vzz_1e21_V_per_m2": 5.77, "asymmetry": 0.0}, "Ti1": {"Vzz_1e21_V_per_m2": 2.07, "asymmetry": 0.0, "Vzz_axis": "along c", "isotope": "49Ti", "quadrupole_coupling_size_MHz": 12.3, "highest_NQR_line_MHz": 2.64}, "Ti2": {"Vzz_1e21_V_per_m2": 3.11, "asymmetry": 0.0, "Vzz_axis": "along c", "isotope": "49Ti", "quadrupole_coupling_size_MHz": 18.5, "highest_NQR_line_MHz": 3.97}, "O1": {"Vzz_1e21_V_per_m2": -1.94, "asymmetry": 0.38, "isotope": "17O", "quadrupole_coupling_size_MHz": 1.2, "highest_NQR_line_MHz": 0.35}, "O2": {"Vzz_1e21_V_per_m2": 2.61, "asymmetry": 0.27, "isotope": "17O", "quadrupole_coupling_size_MHz": 1.61, "highest_NQR_line_MHz": 0.477}}}, "structure": {"cell": {"a": 5.163, "c": 14.255}, "sites": [["Mg", "3a", 0, 0, 0], ["Cd", "3a", 0, 0, 0.2787], ["Ti", "3a", 0, 0, 0.4959], ["Ti", "3a", 0, 0, 0.7899], ["O", "9b", 0.0108, 0.3579, 0.0694], ["O", "9b", 0.0724, 0.7228, 0.5575]], "relaxed_in": "r²SCAN", "starting_structure": "a calculated one, made by putting other elements into a structure from the Materials Project or the Crystallography Open Database and relaxing it with the learned potential PET-OMat"}, "ground_state": {"method": "r²SCAN", "program": "dft", "energy_above_hull_meV_per_atom": 10, "magnetic_order": "none"}, "run_times": {"this_property": ["r²SCAN single point with electric field gradients (10 atoms, 7×7×7 k-mesh): 35 s on 4 vCPUs (Intel Xeon)."]}}